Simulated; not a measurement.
{"formula": "Zr2AtCl5", "space_group": "Amm2", "property": "refractive index and optical absorption", "method": {"name": "r²SCAN with spin–orbit coupling, by independent particles, with the shift that would give HSE06's gap without the coupling, and without excitons, local fields or phonons", "program": "dft", "known_error": "In our tests it missed 15 measured gaps of compounds of Tl, Pb or Bi by 0.4 eV on average, mostly too low, and eight refractive indices were 4% too high."}, "notes": ["Each transition is smeared by 0.1 eV, which limits how well an onset is placed.", "The remaining notes are on the crystal's structure and ground state.", "Nearly all the compounds of At from which the hull is built are copies of like elements' compounds, so a missing competing phase is likelier than usual.", "Spin–orbit coupling, left out unless a result names it, is strong in At. In our r²SCAN tests it raised four astatides' formation energies by 0.2 eV per At atom, lowered KAtF₄'s by as much, and narrowed the astatides' gaps by up to 0.9 eV."], "caution": "Some of these results are doubtful; see the notes after them.", "values": {"refractive_index_at_long_wavelengths": 2.97, "electronic_permittivity": 10.7, "refractive_index_at_589_nm": 1.73, "refractive_index_at_589_nm_by_polarisation": {"along a": 1.01, "along b": 1.98, "along c": 2.21}, "birefringence_at_long_wavelengths": 2.967, "birefringence_at_589_nm": 1.207, "abbe_number": null, "onset_of_direct_absorption_at_1_per_μm_eV": 0.88, "onset_above_band_gap_eV": 0.06, "onset_of_direct_absorption_at_10_per_μm_eV": 0.95, "direct_absorption_at_589_nm_per_μm": 15, "efficiency_of_an_ideal_solar_cell_0.5_μm_thick_by_direct_absorption_percent": 25.6}, "structure": {"cell": {"a": 6.124, "b": 11.11, "c": 7.008}, "sites": [["Zr", "4c", 0.2613, 0, 0], ["At", "2a", 0, 0, 0.3601], ["Cl", "2b", 0.5, 0, 0.7016], ["Cl", "4d", 0, 0.1543, 0.8505], ["Cl", "4e", 0.5, 0.167, 0.1298]], "relaxed_in": "r²SCAN+rVV10", "starting_structure": "a guess, made by putting other elements into another crystal's structure, with its cell estimated from like compounds, by learned potentials and a fit to DFT's volumes"}, "ground_state": {"method": "r²SCAN+rVV10", "program": "dft", "energy_above_hull_meV_per_atom": 18, "magnetic_order": "none"}, "notes_on_the_results": {"notes": ["Every transition is moved up by 0.42 eV, which without the coupling would make the least direct gap 0.91 eV, as in HSE06. The coupling narrows r²SCAN's least direct gap by 0.03 eV, to 0.46 eV, which the shift makes 0.88 eV. It narrows r²SCAN's band gap by 0.01 eV, and the same change turns the 0.83 eV in HSE06 into 0.82 eV.", "The absorption at 589 nm is rough: near that height above the edge, a sum on this k-mesh without the coupling is up to 40% off the converged absorption. The absorption that is given below without the coupling is the converged one.", "Some polarisation reaches 1 per μm at 0.88 eV, and at 3.04 eV all of them do, a spread of 2.16 eV. By axis, it is first reached at 0.88 eV along a, 3.04 eV along b and 2.71 eV along c.", "Up to 8 eV, the mean ε₂, smoothed by 0.1 eV, has peaks of 23 at 1.1 eV, 1.4 at 2.2 eV, 2.0 at 3.5 eV and 5.0 at 5.9 eV.", "Light of 589 nm lies above the direct gap, so the index there is the real part of a complex one, which we haven't tested and which can change fast with the wavelength. The mean index doesn't rise from 656 nm to 486, where it is 1.50 and 1.46, so it has no Abbe number.", "The mean indices, the absorption, its onsets and the efficiency are from n and k averaged over the three principal polarisations, whose permittivities are the eigenvalues of the complex tensor. The electronic permittivity is the mean of those eigenvalues in the static limit, and so needn't be the mean index squared. At 589 nm the three polarisations have indices of 1.01, 1.98 and 2.21, and coefficients 4πk/λ of 43, 0.27 and 0.42 per μm. Where the polarisations differ much, a real film or powder can be far from their mean, depending on its grains' size and orientation. Strong transitions at lower photon energies push at least one polarisation's ε₁ near or below zero there. Local fields and those transitions' lifetimes would move and weaken that resonance, so the values at this wavelength are only rough.", "Sunlight (AM1.5G) offers 53.4 mA/cm² above the band gap of 0.82 eV, of which a film 500 nm thick on a mirror, with no reflection at its front, absorbs 52.1 by direct transitions. With only the radiative loss of a perfect absorber with that gap, a film's efficiency would be 25.6%.", "Without the coupling, by the same functional and shift, absorption would reach 1 per μm at 0.91 eV, which is 0.08 eV above its band gap of 0.83 eV; the spread between polarisations would be 2.44 eV; at 589 nm the absorption would be 19 per μm and the index 1.73; a film's efficiency would be 25.9%.", "Local fields would lower the index and the absorption most for light polarised perpendicular to its chains. The coupling could be strong enough here to have inverted the bands, which this crystal's symmetry wouldn't show. If it has, this isn't an ordinary insulator's spectrum.", "The onsets share the error of HSE06's gap. In our tests on 27 semiconductors to which it gave under 1 eV, HSE06 missed the measured gap by 0.2 eV on average.", "The remaining notes are on the crystal's structure and ground state.", "In r²SCAN+rVV10, a gap as narrow as this crystal's is often half the real one, or less."]}, "run_times": {"this_property": ["r²SCAN single point, 2 runs (8 atoms): 16 s (48 k-points) and 42 s (180 k-points) on 4 vCPUs (Intel Xeon).", "r²SCAN single point with band energies (8 atoms, 90 k-points, bands at 115 k-points): 27 s on 16 vCPUs (Intel Xeon).", "r²SCAN single point with band energies (8 atoms, 90 k-points, bands at 40 k-points): 50 s on 4 vCPUs (Intel Xeon).", "HSE06 single point with band energies, 4 runs (8 atoms, 64 k-points): from 29 s (bands at 1 k-point) to 69 s (bands at 10 k-points) on 16 vCPUs (Intel Xeon), summing to 3.0 min.", "r²SCAN+SOC single point with band energies (8 atoms, 72 k-points, with a search for the band edges over many further k-points): 82 s on 16 vCPUs (AMD EPYC).", "r²SCAN+SOC ground state and band symmetries (8 atoms, 4×4×4 k-mesh): 40 s on 16 vCPUs (Intel Xeon).", "r²SCAN+SOC single point with independent-particle optics (8 atoms, 126 k-points, 3,402-point k-mesh for the optics, 106 empty bands): 22 min on 32 vCPUs (Intel Xeon).", "r²SCAN single point with independent-particle optics (8 atoms, 126 k-points, 3,402-point k-mesh for the optics, 53 empty bands): 4.8 min on 16 vCPUs (Intel Xeon).", "r²SCAN single point with independent-particle optics (8 atoms, 150 k-points, 53 empty bands, k·p interpolation between the k-points): 23 min on 4 vCPUs (Intel Xeon).", "Together these used 16 vCPU-hours."]}}